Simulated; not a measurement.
{"formula": "CoNi7Si8", "space_group": "P-1", "property": "lattice thermal conductivity", "of": {"temperature_K": 600}, "method": {"name": "the phonons' Boltzmann equation with three-phonon, four-phonon and isotope scattering but none by electrons, and wave-like tunnelling between branches, on forces from r²SCAN", "program": "The DFT code, phono3py 4.13 and FourPhonon 1.3, with our own scripts for the force constants", "known_error": "In our test on six metals, against the lattice's part in published calculations that have the electrons' scattering, three came within 15% and three were about 2 to 4 times too high, and four carbides and nitrides that we checked for their high values were 4 to 9 times too high."}, "notes": ["The conductivity is the ordered model's. Scattering by disorder is left out, so the disordered alloy's may be several times lower, above all where it mixes unlike masses.", "The conductivity is a mean over directions, for the perfect lattice as it is at 0 K, whether or not that survives to this temperature.", "The force constants were fitted to the forces in 142 randomly displaced supercells, without the long-range forces of Born charges, which need a gap.", "In r²SCAN the crystal has no gap, or one of under 0.1 eV. Heat that electrons carry, which is most of a good metal's, is left out, and so is their scattering of phonons. In our test, InAs, InSb and black phosphorus, whose calculated gaps are under 0.1 eV, came within 13% of their measured conductivities. Cu, TiC and θ-TaN came within 15% of the lattice's part in published calculations that have that scattering, but W was 4 times as high. Al was about 2 to 3.5 times as high as published even without it. TiN, HfN, TaC and NbC, which were checked for their high values, were 4 to 9 times as high as published lattice parts.", "The strongest bonds set the cubic forces' share, which says little of a loosely held atom.", "The carriers' medians are weighted by the heat that each mode carries, and that of the free path needn't be the product of the other two. These medians follow whichever modes still carry the heat, so more scattering can raise them.", "Branches are counted from the lowest at each wavevector.", "The phonons' mesh has 125 wavevectors, and a listed mode's share of the heat is that of all its equivalent wavevectors together. The modes nearest Γ also stand for the longer waves that the mesh misses, so their shares, and those of the lowest frequencies, depend on the mesh.", "Tunnelling between branches is in the conductivity, and is left out of the shares of the heat and of the medians.", "The grains' walls are taken to scatter every phonon. The values by axis within one grain have the bulk crystal's tunnelling.", "This cell is nearly made up of copies of a smaller one, whose branches it folds together, so tunnelling's share isn't settled. In our test, on structures that a learned potential relaxed and with its forces, practically pure MgO, Si and AlN in cells of 16 to 64 atoms got 11 to 25% less conductivity than in their own cells, and up to 22% of it counted as tunnelling, against under 1%.", "An element's sites are numbered in the order in which the structure lists them.", "The heat capacity and the diffusivity too are the vibrations' alone.", "The supercells' electrons are smeared by 0.2 eV, which weakens any anomaly that comes from the Fermi surface.", "Wavevectors q are in the reciprocal axes of the conventional cell.", "The remaining notes are on the crystal's structure and ground state.", "r²SCAN puts the magnetic metals Cr, Fe and Co too low in energy beside many of their compounds, so one that has been made can seem unstable, most of all where that element is among its competing phases."], "values": {"conductivity_W_per_m_K": 5.0, "conductivity_by_axis_W_per_m_K": {"a": 5.2, "b": 5.1, "c": 4.9}, "principal_conductivities_W_per_m_K": [4.7, 5.1, 5.2], "isotopically_pure_conductivity_W_per_m_K": 5.0, "conductivity_in_100_nm_grains_W_per_m_K": 4.0, "conductivity_by_axis_within_one_100_nm_grain_W_per_m_K": {"a": 4.1, "b": 4.1, "c": 3.9}, "frequency_below_which_heat_is_carried_in_100_nm_grains_cm-1": {"50%": 91, "90%": 170}, "percent_of_heat_by_the_lowest_three_branches_in_100_nm_grains": 63, "lattice_thermal_diffusivity_mm2_per_s": 1.5, "isochoric_heat_capacity_MJ_per_m3_K": 3.37, "heat_carriers": {"median_free_path_nm": 19, "median_speed_km_per_s": 4.0, "median_lifetime_ps": 4.4, "percent_of_heat_capacity_that_carries_half_the_heat": 0.64}, "frequency_below_which_heat_is_carried_cm-1": {"50%": 77, "90%": 156}, "percent_of_heat_by_frequency_cm-1": {"0 to 40": 9, "40 to 60": 17, "60 to 80": 28, "80 to 100": 9, "100 to 120": 11, "120 to 140": 11, "140 to 160": 6, "160 to 180": 3, "180 to 200": 2, "over 200": 4}, "percent_of_heat_by_branch": {"1": 26, "2": 19, "3": 25, "4": 4, "5": 4, "6": 2, "7 to 96": 20}, "modes_that_carry_the_most_heat": [{"branch": 3, "at": "q = (0, 0, 1/5)", "equivalent_wavevectors": 2, "frequency_cm-1": 61, "speed_km_per_s": 5.8, "lifetime_ps": 16, "percent_of_heat": 3.6}, {"branch": 3, "at": "q = (1/5, 0, −1/5)", "equivalent_wavevectors": 2, "frequency_cm-1": 77, "speed_km_per_s": 7.2, "lifetime_ps": 7.0, "percent_of_heat": 2.7}, {"branch": 3, "at": "q = (0, 1/5, −1/5)", "equivalent_wavevectors": 2, "frequency_cm-1": 77, "speed_km_per_s": 7.3, "lifetime_ps": 6.8, "percent_of_heat": 2.6}, {"branch": 3, "at": "q = (0, 1/5, 0)", "equivalent_wavevectors": 2, "frequency_cm-1": 77, "speed_km_per_s": 7.2, "lifetime_ps": 6.7, "percent_of_heat": 2.6}, {"branch": 3, "at": "q = (1/5, 0, 0)", "equivalent_wavevectors": 2, "frequency_cm-1": 77, "speed_km_per_s": 7.2, "lifetime_ps": 6.7, "percent_of_heat": 2.6}, {"branch": 1, "at": "q = (0, 1/5, −1/5)", "equivalent_wavevectors": 2, "frequency_cm-1": 36, "speed_km_per_s": 4.4, "lifetime_ps": 15, "percent_of_heat": 2.2}, {"branch": 1, "at": "q = (1/5, 0, 0)", "equivalent_wavevectors": 2, "frequency_cm-1": 37, "speed_km_per_s": 4.4, "lifetime_ps": 16, "percent_of_heat": 2.2}, {"branch": 1, "at": "q = (0, 1/5, 0)", "equivalent_wavevectors": 2, "frequency_cm-1": 36, "speed_km_per_s": 4.4, "lifetime_ps": 15, "percent_of_heat": 2.2}], "heat_capacity_weighted_anharmonic_linewidth_percent_of_frequency": 2.2, "cubic_forces_at_classical_thermal_displacements_percent_of_harmonic": 24, "four_phonon_percent_of_heat_carrying_phonons_scattering": 5, "tunnelling_percent_of_conductivity": null}, "structure": {"cell": {"a": 7.584, "b": 7.594, "c": 8.358, "alpha": 114.41, "beta": 114.36, "gamma": 95.2}, "sites": [["Co", "2i", 0.0947, 0.2865, 0.374], ["Ni", "2i", 0.0367, 0.3459, 0.8735], ["Ni", "2i", 0.1533, 0.9639, 0.1242], ["Ni", "2i", 0.2126, 0.9029, 0.6225], ["Ni", "2i", 0.2856, 0.5969, 0.3752], ["Ni", "2i", 0.3476, 0.5366, 0.8774], ["Ni", "2i", 0.4047, 0.2145, 0.6269], ["Ni", "2i", 0.4658, 0.1552, 0.1263], ["Si", "2i", 0.0152, 0.4361, 0.6228], ["Si", "2i", 0.0686, 0.9912, 0.3747], ["Si", "2i", 0.1823, 0.265, 0.1284], ["Si", "2i", 0.2335, 0.8173, 0.873], ["Si", "2i", 0.262, 0.6828, 0.1252], ["Si", "2i", 0.3176, 0.2359, 0.8755], ["Si", "2i", 0.4259, 0.51, 0.6218], ["Si", "2i", 0.4865, 0.0684, 0.3751]], "relaxed_in": "r²SCAN", "starting_structure": "an ordered model of a disordered alloy, made by putting other elements into a structure from the Materials Project or the Crystallography Open Database and relaxing it with the learned potential PET-OMat"}, "ground_state": {"method": "r²SCAN", "program": "dft", "energy_above_hull_meV_per_atom": 2, "magnetic_order": "none"}, "notes_on_the_results": {"notes": ["The direction of the lowest principal value lies 6° from the normal to a and b.", "The conductivity would be 5% higher without four-phonon scattering, and unchanged in the relaxation-time approximation.", "Our own correction for the longest sound waves, which phono3py's mesh samples poorly, gives 17% of the conductivity.", "Tunnelling isn't calculated again for the mean values without four-phonon scattering, with one isotope of each element and in grains, but is held at 0.76 W/(m K).", "By the fitted force constants, the lowest optical mode at Γ is 129 cm⁻¹, with 49% of its kinetic energy on Ni (21% on Ni6 and 14% on Ni2), 28% on Co and 23% on Si; and the lowest mode of the waves that double the cell, at q = (1/2, 0, 1/2), is 81 cm⁻¹, with 56% of its kinetic energy on Ni (16% on Ni5 and 15% on Ni7), 31% on Si and 13% on Co.", "A separate calculation of its harmonic spectrum, by frozen waves, found no imaginary mode at its own wavevectors."]}, "run_times": {"this_property": ["Drawing of randomly displaced supercells: 10 s on 4 vCPUs (AMD EPYC).", "r²SCAN single point, 146 runs: from 43 s (96 atoms, 16 k-points) to 6.7 min (128 atoms, 18 k-points) on 16 vCPUs, summing to 4.8 h.", "phono3py and FourPhonon, phonon Boltzmann transport with three-phonon scattering and randomly sampled four-phonon processes, after a fit of force constants to given forces (32 atoms, 125 three-phonon q-points): 26 min on 32 vCPUs (Intel Xeon).", "Together these used 91 vCPU-hours."]}}